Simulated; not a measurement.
{"material": "amorphous Ti₄₈Al₄₀Hf₁₂ oxide", "nominal_atomic_percent": {"Al": 14.29, "Hf": 4.29, "O": 64.29, "Ti": 17.14}, "how_its_cells_were_made": "The learned potential PET-MAD-S 1.6 cooled 6 melts of about 98 atoms (starting temperature 2900 to 3600 K) at 64 to 80 K/ps, with its pressure corrected to DFT's, to 45% of their starting temperature, and then to 300 K in a few ps. VASP, in r²SCAN+rVV10 without spin, then relaxed each glass's atoms and volume at 0 K. Springs kept the hot anions from pairing. So fast a quench leaves more disorder than a real glass has, and the composition may really crystallise or unmix.", "cells": 6, "density": {"method": "The volume that VASP's r²SCAN+rVV10 gave after the learned potential's quench.", "known_error": "It was 4% from the measured density (root mean square) in 45 oxide glasses and dense films.", "g_per_cm3": 4.41}, "thermal_conductivity": {"method": "Calculated by the harmonic theory of Allen and Feldman, in r²SCAN+rVV10 without spin, by our plane-wave PAW DFT code. That relaxed each cell's atoms again at its volume, to 0.003 eV/Å, and found its force constants by perturbation theory, at 500 eV and Γ. They were interpolated to 4×4×4 wavevectors, with the long-ranged forces of the Born charges. A mode's diffusivity sums its couplings to the others by the heat flux, and we gave that sum's delta function a Gaussian's standard deviation of 1.3 to 1.4 meV, which is four spacings of the lower half of the modes. The modes have Bose–Einstein statistics, and the structure is frozen at every temperature. Anharmonicity, the long free paths of sound waves, any electrons' heat and a film's interfaces are left out.", "known_error": "It usually reads low, and it failed its check on films. For about 55 bulk oxide glasses at room temperature, it gave a median 0.8 of the measured value, and 0.65 to 1.1 for eight in ten. About a quarter of those were measured as diffusivities, which we multiplied by our own heat capacities. For 19 oxide and nitride films the median was 0.8 too, but that range was 0.5 to 1.6, and it predicted the changes between one laboratory's films no better than assuming none. In–Zn and In–Ga–Zn oxides read 0.45 to 0.75, and no oxide of Hf or Zr could be checked. Other temperatures are nearly unchecked, and the cold values can be much lower still, as Si₃N₄'s was at 100 K.", "numerical_tests": "In tests on three to fourteen oxide cells each, other k-points, a higher cutoff or HSE06 moved the value at 300 K by under 2%. Twice the atoms moved Al₂O₃'s by 2%, and SiO₂'s by −1 ± 8%. VASP's force constants, with our own sum, agreed within 3% in two cells.", "cautions": ["Some of these results are doubtful; see the notes after them."], "at_300_k_w_per_m_k": 1.15, "its_standard_error_over_the_cells": 0.02, "by_cell_at_300_k_w_per_m_k": {"1": 1.19, "2": 1.13, "3": 1.19, "4": 1.14, "5": 1.18, "6": 1.08}, "thermal_diffusivity_at_300_k_mm2_per_s": 0.449, "by_temperature_w_per_m_k": {"100 K": 0.474, "150 K": 0.722, "200 K": 0.911, "250 K": 1.05, "300 K": 1.15, "400 K": 1.28, "500 K": 1.36, "600 K": 1.41}, "notes_on_the_results": {"cautions": ["In cell 3, some interpolated modes away from Γ are imaginary, and are left out.", "In cell 3, halving or doubling the Gaussian changes the value at 100 K by 14%."]}}, "minimum_thermal_conductivity": {"method": "Cahill and Pohl's formula, for comparison, with the speeds of sound from Voigt's averages of VASP's r²SCAN+rVV10 elastic constants. For those a learned potential proposed how the ions follow a strain.", "known_error": "For about 75 oxides and nitrides, the value at 300 K was a median 1.0 times the measured one, and 0.7 to 1.6 for eight in ten. Such cells' Young's moduli average about a fifth under the measured ones, so the speeds are probably a tenth low.", "longitudinal_and_transverse_speeds_km_per_s": [6.39, 3.44], "at_300_k_w_per_m_k": 1.2, "at_high_temperature_w_per_m_k": 1.5}, "thermodynamics": {"method": "Our harmonic sums over the same r²SCAN+rVV10 modes of our DFT code, at constant volume.", "known_error": "They weren't checked against measurements. They leave out anharmonicity, expansion, the glass transition and the configurational entropy.", "heat_capacity_j_per_g_k": {"100 K": 0.194, "150 K": 0.323, "200 K": 0.432, "250 K": 0.517, "300 K": 0.581, "400 K": 0.667, "500 K": 0.718, "600 K": 0.749}, "vibrational_entropy_at_300_k_j_per_k_and_mole_of_atoms": 15.9, "zero_point_energy_mev_per_atom": 80.1}, "vibrations": {"method": "Our sums over the same harmonic r²SCAN+rVV10 modes and Allen–Feldman diffusivities of our DFT code, with the cells pooled. A participation ratio is 1 where all atoms share a mode's energy equally.", "known_error": "They weren't checked against measurements. In four cells of various glasses, VASP's wavenumbers agreed within about 5 cm⁻¹ (root mean square). So small a cell describes the lowest band poorly, and overstates a localised mode's participation ratio.", "columns": ["per cent of the modes", "their mean diffusivity in mm²/s", "per cent of the conductivity at 300 K", "their mean participation ratio at Γ", "per cent of the infrared intensity at Γ, by the Born charges of every cell"], "by_wavenumber_per_cm": {"0 to 100": [4.7, 0.802, 11.9, 0.17, 0.7], "100 to 200": [13.2, 0.532, 21.3, 0.38, 4.0], "200 to 300": [16.2, 0.49, 22.5, 0.46, 10.1], "300 to 400": [15.2, 0.429, 16.6, 0.47, 16.4], "400 to 500": [14.0, 0.377, 11.6, 0.43, 19.2], "500 to 600": [12.3, 0.33, 7.6, 0.39, 18.8], "600 to 700": [9.3, 0.292, 4.1, 0.33, 14.3], "700 to 800": [7.1, 0.304, 2.6, 0.27, 8.4], "800 to 900": [5.6, 0.274, 1.4, 0.19, 5.5], "900 to 1000": [2.3, 0.231, 0.4, 0.09, 2.3], "1000 to 1100": [0.1, 0.059, 0.0, 0.02, 0.2]}}, "dielectric_response": {"method": "Perturbation theory in r²SCAN+rVV10 by our DFT code, on a shifted 2×2×2 mesh, with the ions' part from the harmonic modes at Γ. One soft mode can dominate that part in a cell, so these are medians over every cell.", "known_error": "These weren't themselves checked against measurements. In 356 oxide cells both constants were a median 2% above those of a method in VASP, whose static constant erred by about 25% against measured oxides. That one was 1.6 to 1.8 times too high for five of nine films with much La or Zr, and only 0.4 to 0.6 of the four highest measured constants, those of Nb₂O₅, SrTa₂O₆, LaLuO₃ and a bismuth borate.", "electronic_dielectric_constant": 4.31, "static_dielectric_constant": 19.5, "mean_born_charges_e": {"Al": 3.15, "Hf": 5.11, "O": -2.31, "Ti": 4.73}}, "run_times": ["r²SCAN+rVV10 relaxation, perturbation theory with a field and Allen–Feldman sums in our DFT code, 6 runs (98 to 101 atoms): 397 to 498 s each on 16 vCPUs (AMD EPYC)."]}